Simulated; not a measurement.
{"formula": "Sc2AlSi2", "space_group": "C2/m", "property": "orbital make-up of the electronic states", "method": {"name": "r²SCAN, with Löwdin's projections of the states", "program": "our DFT code", "known_error": "In our tests on 61 crystals, our DFT code and VASP agreed within 0.05 eV on a centre and 1 point on a share nine times in ten, but another choice of orbitals often changes a share by 10 to 60% of itself, and typically moves a centre by 0.1 eV, or by 0.3 for an early metal's d and 0.7 for a metal's p."}, "notes": ["Our DFT code projects the states on free atoms' orbitals, made orthogonal by Löwdin's method, and our own script averages over energy, so counts and shares are approximate.", "A shell's centre is the mean energy of the middle 80% of its filled states, over all its element's atoms, and its marks are the means around their 10% and 90% points. Its count includes its share of the bonds, so a formally empty shell has one too.", "Energies are from the Fermi level, and states are counted down to −17 eV. A shell may have gaps between its marks, so its centre is a mean and needn't be a level. Weight in a distant band can pull a mark far out, and the centre too.", "Densities of states are of both spins, and are converged to about 5%, except beside narrow peaks and in dips. Those at the Fermi level are averaged over about 0.1 eV, so beside a steep edge they take in its tail.", "The rest of the states lies in shells that aren't named, such as most elements' outer s, or in no orbital, as between the atoms. Most metals' empty p shells aren't projected on, so their neighbours' counts and shares take in part of that weight.", "The d shell of Sc is wide enough to take in part of the neighbours' states, so its weight in the filled states and at the Fermi level can be too high."], "caution": "The crystal's structure or ground state is in some doubt; see the notes after the results.", "structure": {"cell": {"a": 10.253, "b": 4.008, "c": 9.494, "beta": 115.81}, "sites": [["Sc", "4i", 0.0091, 0, 0.1779], ["Sc", "4i", 0.1856, 0, 0.6045], ["Al", "4i", 0.2887, 0, 0.1595], ["Si", "4i", 0.3668, 0, 0.9338], ["Si", "4i", 0.4649, 0, 0.6046]], "relaxed_in": "r²SCAN", "starting_structure": "a calculated one from the Alexandria database"}, "values": {"filled_shells": {"Sc 3d": {"electrons_per_atom": 2.0, "centre_eV": -1.88, "lower_mark_eV": -6.0, "upper_mark_eV": -0.3}, "Al 3p": {"electrons_per_atom": 2.2, "centre_eV": -4.32, "lower_mark_eV": -9.6, "upper_mark_eV": -0.9}, "Si 3p": {"electrons_per_atom": 3.1, "centre_eV": -3.51, "lower_mark_eV": -7.0, "upper_mark_eV": -1.2}}, "states_at_the_fermi_level_per_eV_per_atom": 0.33, "mean_states_per_eV_per_atom_in_ranges_from_the_fermi_level": {"−1.5 to 0 eV": 0.47, "−0.3 to 0 eV": 0.38, "0 to 0.3 eV": 0.4, "0 to 1.5 eV": 0.49}, "shares_at_the_fermi_level_percent": {"Sc 3d": 66, "Si 3p": 14, "Al 3p": 9, "the rest": 11}, "states_at_the_fermi_level_per_eV_per_atom_of_its_element": {"Sc 3d": 0.55, "Al 3p": 0.15, "Si 3p": 0.12}}, "ground_state": {"method": "r²SCAN", "program": "our DFT code", "energy_above_hull_meV_per_atom": 69, "magnetic_order": "none"}, "notes_on_the_results": {"notes": ["Within 1.5 eV of the Fermi level the density of states, per eV and atom and averaged over about 0.1 eV, is highest (0.78) at +1.45 eV. Within 1.5 eV of the Fermi level it is lowest (0.25) at −1.45 eV.", "The remaining notes are on the crystal's structure and ground state.", "The crystal lies 69 meV per atom above another structure of this formula, one from the Materials Project in space group P4/mbm."]}, "run_times": {"this_property": ["Our DFT code, r²SCAN single point with density of states (10 atoms, 10×10×10 k-mesh, 18×18×18 k-mesh for the density of states): 2.9 min on 16 vCPUs (Intel Xeon)."]}}